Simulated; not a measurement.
{"step": "Rh(EtCp)(chd)* → Rh(cyclo[CH2CHCHCHCHCH])(EtCp)* + H*", "covered_by": "(EtCp)*, 2 in the cell, or 1.3 a nm²", "abbreviations": {"EtCp": "ethylcyclopentadienyl, C7H9", "chd": "1,3-cyclohexadiene, C6H8"}, "face": "Rh(111)", "about": "Part of a network of reactions for the thermal atomic layer deposition of Rh on itself. The slab was cut from the crystal at rev-vdW-DF2's lattice (a = 3.811 Å), and is 6.6 Å thick, with its lowest 50% of atoms held. In rev-vdW-DF2's tests of this slab with Cl, CO and an adatom, a finer k-mesh than the energies' moved an energy of adsorption by up to 0.01 eV (0.6%), a wider cell (where the site was the same) by 0.04 eV (2.1%), and more held layers by 0.06 eV (3.0%), where the percentages are of those energies' mean size. The clean slab has no moment in rev-vdW-DF2, but r²SCAN+rVV10 has a magnetic state that is 3 meV an atom lower, which isn't used.", "method": "Plane-wave PAW DFT in our DFT code. rev-vdW-DF2 made the structures and vibrations, from starts that learned potentials proposed, and r²SCAN+rVV10, optB88-vdW and RPBE are single points on those structures. optB88-vdW is close kin to rev-vdW-DF2, so their agreement shows little. RPBE has no dispersion, so it binds large fragments too weakly, to the slab and to each other. A star marks what is adsorbed. Energies are electronic, with no zero-point energy unless they say so. PET-MAD ran with D3 dispersion. The slab is Rh100, with its lowest 50 atoms held, in a cell of 1.57 nm² by 27.5 Å, with a dipole correction. Its k-mesh is 2×2 shifted for structures and 3×3 for energies, which are extrapolated from a Gaussian smearing of 0.2 eV. Each energy had a search for lower electronic states. rev-vdW-DF2's also tested for a magnet, and the other methods have spin only where it found one. In a bond or a structure the slab's atoms are marked (s) and the layer's (l), and z is from the slab's highest atom under the layer alone. Atoms count as bonded within 1.22 times the sum of their covalent radii plus 0.1 Å, and hollows of different stacking aren't told apart. Wavenumbers are with the slab held still, so by the reduced mass the stretch of a bond to one of its atoms is too low, by up to about half where that atom is much the lighter. The layer is held still too, so the stretch of a heavy atom's bond to one of its light atoms can be several times too low. The layer's copies are spectators, and whatever the equation names is added to them. Every structure has that same count, which stay whole on the slab but are arranged anew, and its energy is taken against the layer alone, as its own search arranged it, which needn't be the lowest way. What is added can squeeze the spectators into the rest of a small cell, which can cost more than on a wide face at this coverage. Only a metal atom that is added, bare or in a complex, may bond to spectators, and not if one of its ligands is their like. Any other bond to one counts as another species, and so as another step. Whether such a layer would form, or last at a process's temperature, isn't tested here. Each reactant and product is at its lowest found, in a cell of its own with the whole layer. But Rh(EtCp)(chd)* was sought by landing the free molecule, so a lower form may lie behind a barrier. A path may pass through such a form, and the values still count from the given one.", "the_layer_alone_in_rev-vdW-DF2": {"copies_by_their_bonds": {"C to 1 Rh (×5)": 2}}, "search": "The learned potential PET-MAD began 18 scans and 40 guesses with the bonds half made, tried tops in 112 further arrangements of the spectators, and refined the lowest. DFT tried 3 of its lowest paths, and a lower one may exist. Moves between sites, of the spectators too, are taken to be faster than the step.", "known_errors": ["Against 15 barriers of small molecules on Ru, Rh, Ir and NiAl, derived from measurements (three are those of functionals that match molecular beams, one of them RPBE), the mean absolute error was 0.41 eV (46% of the mean size) in rev-vdW-DF2, 0.50 (55%) in r²SCAN+rVV10, 0.35 (39%) in optB88-vdW and 0.16 (18%) in RPBE. On average rev-vdW-DF2 put the 7 from the gas 0.56 eV (77%) too low, the 5 splittings on the surface 0.29 eV (31%) too low and the 3 recombinations 0.28 eV (22%) too high. In rev-vdW-DF2, 29 differences between them of over 0.2 eV (0.87 on average) were 58% off, and 86% had the right sign. So rev-vdW-DF2 missed our pass mark (0.2 eV and 25%, with differences under 50% off and 85% right in sign). RPBE met it. Trends between faces are barely tested. No measured case had a halogen, a precursor or a large ligand, or was on Mo or a silicide.", "In all 26 whole reactions that were checked against tabulated enthalpies (of metal halides, carbonyls and RuO₄), all four methods put the way from the gaseous precursor to the film too far uphill, by a mean 1.6 to 1.9 eV a molecule (47% to 57% of the mean size). Their spread doesn't show this error, and how it's shared among the steps is unknown.", "That check is of clean faces. Among spectators only two values were checked, water's binding among O on Ru and CO's barrier to burning among O on Rh (with 0.44 of a layer, against the measured 0.5), and the mean absolute error was 0.18 eV (20% of the mean size) in rev-vdW-DF2, 0.33 (37%) in r²SCAN+rVV10, 0.18 (21%) in optB88-vdW and 0.27 (30%) in RPBE. These are too few for a pass.", "A lower arrangement may exist. A fragment that is no step's reactant has seldom had such a start.", "Of 161 random states and tops on covered faces, a search twice as long from another seed found one lower by over 0.1 eV for 29 (18%), by 1.12 eV at most, and only a higher one for 25. It found one for 1 of the 2 that had none.", "In 14 random cases with no spin in the narrower cells, VASP's r²SCAN+rVV10 gave the saddles' heights over their two ends within 0.008 eV of this program's on average (1.0% of their mean size), and 0.04 eV at worst."], "outcome": "The top is a saddle that was converged on DFT's forces, with a negative curvature along its mode. DFT relaxations from its two sides gave the structures before and after it. Those could stop at 0.05 eV/Å, so either may be a shelf and no true minimum.", "top_above_the_reactants_eV": {"covered": {"rev-vdW-DF2": 0.73, "r²SCAN+rVV10": 0.77, "optB88-vdW": 0.74, "RPBE": 0.67, "range": "0.10 eV, 14% of their mean size (0.04 eV without RPBE)"}, "clean": {"rev-vdW-DF2": 0.77, "r²SCAN+rVV10": 0.81, "optB88-vdW": 0.76, "RPBE": 0.61}}, "top_above_the_free_molecule_eV": {"covered": {"rev-vdW-DF2": -0.45, "r²SCAN+rVV10": -0.78, "optB88-vdW": -0.59, "RPBE": 1.64, "range": "2.42 eV, 280% of their mean size (0.33 eV without RPBE)", "signs": "differ, but only by RPBE's"}, "clean": {"rev-vdW-DF2": -0.73, "r²SCAN+rVV10": -1.1, "optB88-vdW": -0.75, "RPBE": 1.16}}, "rise_of_the_top_from_the_clean_face_eV": {"rev-vdW-DF2": 0.28, "r²SCAN+rVV10": 0.32, "optB88-vdW": 0.17, "RPBE": 0.48, "range": "0.31 eV, 99% of their mean size (0.15 eV without RPBE)", "signs": "agree"}, "rates": {"about": "By transition-state theory, at kT/h over the highest in free energy of the top and the two sides, with no tunnelling, diffusion or count of equivalent paths. Where two fragments meet, a constant is per site, and is to be multiplied by both coverages. The adsorbate's atoms vibrate harmonically on a rigid slab, with imaginary modes and those under 50 cm⁻¹ raised to that, which understates the entropy of what is loosely bound. They leave out the layer's own vibrations and the entropy of its arrangements. The products apart have no energy here, so no rise to them is counted.", "°C": [200, 300, 400], "forward": {"rev-vdW-DF2_zero_point_change_to_the_top_eV": -0.15, "rev-vdW-DF2_prefactor_over_the_top_at_300_°C_per_s": "2.2e+12", "log10_rate_constant_per_s": {"rev-vdW-DF2": [6.1, 7.3, 8.1], "r²SCAN+rVV10": [5.7, 6.9, 7.7], "optB88-vdW": [6.0, 7.1, 7.9], "RPBE": [6.8, 7.8, 8.5], "range": [1.1, 0.9, 0.8], "range_without_RPBE": [0.4, 0.4, 0.4]}}, "from_the_gas": {"about": "Of an ideal gas that is trapped at every collision, and then either leaves or takes this step, on 15 sites a nm². It assumes a free way to where the path begins, which may be a ready hole in the layer, so the real chance may be orders of magnitude lower.", "collisions_per_site_and_s_at_10_Pa": [4900.0, 4400.0, 4100.0], "log10_chance_per_collision_if_the_way_in_is_free": {"rev-vdW-DF2": [0.0, -0.3, -0.7], "r²SCAN+rVV10": [0.0, 0.0, 0.0], "optB88-vdW": [0.0, 0.0, -0.1], "RPBE": [-21.2, -18.3, -16.3], "range": [21.2, 18.3, 16.3], "range_without_RPBE": [0.0, 0.3, 0.7]}}}, "in_rev-vdW-DF2": {"apart": {"Rh(EtCp)(chd)*": "C to 1 Rh (×3)"}, "along_the_path": {"before": {"eV_against_the_top_on_the_structures_mesh": -0.6, "parting_C24–H26_Å": 1.12, "bonded": "C to 1 Rh"}, "top": {"eV_against_the_top_on_the_structures_mesh": 0.0, "parting_C24–H26_Å": 1.49, "bonded": "C to 1 Rh (×2); H to 1 Rh"}, "after": {"eV_against_the_top_on_the_structures_mesh": -0.61, "parting_C24–H26_Å": 2.51, "bonded": "C to 1 Rh (×2); H to 3 Rh"}}, "at_the_top": {"bonds_to_the_slab_Å": {"C20–Rh(s)": [2.33], "C24–Rh(s)": [2.38], "H26–Rh(s)": [1.66]}, "own_bonds_Å": {"C2–C6": 1.53, "Rh1–C9": 2.28, "C6–C9": 1.5, "Rh1–C10": 2.27, "C9–C10": 1.43, "Rh1–C12": 2.21, "C10–C12": 1.44, "Rh1–C14": 2.21, "C12–C14": 1.43, "Rh1–C16": 2.21, "C9–C16": 1.44, "C14–C16": 1.44, "Rh1–C18": 2.12, "Rh1–C20": 2.13, "C18–C20": 1.44, "Rh1–C22": 2.19, "C20–C22": 1.45, "C22–C24": 1.48, "C24–C27": 1.53, "Rh1–C30": 2.18, "C18–C30": 1.43, "C27–C30": 1.51}, "bader_charge_e": 0.0, "bader_charges_e": {"Rh1": 0.47, "C2": 0.03, "C6": 0.07, "C9": -0.06, "C10": -0.09, "C12": -0.1, "C14": -0.1, "C16": -0.11, "C18": -0.1, "C20": -0.18, "C22": -0.08, "C24": -0.07, "C27": 0.05, "C30": -0.08}, "work_function_eV": {"the_layer_alone": 4.13, "with_it": 3.67}, "wavenumbers_cm-1": "869i 26 33 47 64 68 74 91 93 128 160 170 221 237 259 301 323 333 356 366 399 423 452 504 516 563 565 579 592 617 763 764 772 783 802 815 833 840 856 864 867 880 888 937 958 966 967 1005 1025 1029 1038 1043 1059 1071 1107 1123 1169 1192 1211 1243 1246 1271 1294 1302 1336 1352 1359 1361 1369 1379 1391 1415 1421 1431 1448 1459 1724 2717 2786 2901 2923 2934 2935 2960 2970 2987 3006 3031 3066 3126 3133 3141 3156", "to_the_nearest_spectators_Å": ["H25–H(l) 2.34", "H4–H(l) 2.44"], "structure_Å": "Rh1 0.00 0.00 4.24; C2 2.69 -2.80 3.67; H3 2.22 -3.66 4.16; H4 2.04 -2.48 2.83; H5 3.63 -3.14 3.22; C6 2.93 -1.65 4.65; H7 3.45 -0.83 4.13; H8 3.62 -1.99 5.44; C9 1.69 -1.11 5.30; C10 1.54 0.18 5.89; H11 2.31 0.95 5.92; C12 0.21 0.30 6.41; H13 -0.19 1.17 6.93; C14 -0.48 -0.93 6.18; H15 -1.48 -1.18 6.50; C16 0.42 -1.79 5.46; H17 0.20 -2.79 5.12; C18 0.14 1.45 2.69; H19 1.01 2.11 2.66; C20 0.21 0.12 2.12; H21 1.19 -0.32 1.85; C22 -0.96 -0.69 2.39; H23 -0.88 -1.78 2.23; C24 -2.32 -0.11 2.30; H25 -3.04 -0.81 2.74; H26 -3.30 -0.01 1.18; C27 -2.41 1.29 2.92; H28 -3.14 1.29 3.75; H29 -2.79 2.03 2.17; C30 -1.06 1.73 3.42; H31 -1.06 2.65 4.02; Rh(s) 0.49 -0.06 -0.18; Rh(s) -2.22 -0.08 -0.08; H(l) -5.17 -1.72 2.38; H(l) 0.48 -4.32 2.43"}}, "notes": ["In RPBE the reactant lies above the free molecule at this structure, so barriers and rates from that state mean little there."], "doubts": ["The barrier to getting through the layer from the gas has no estimate here, and may be what limits this step."], "run_times": ["a search for a fragment's layers with the learned potential PET-MAD (196 atoms): 5,414 s on 16 vCPUs (AMD EPYC).", "anneals by molecular dynamics, and relaxations with a learned potential, and not DFT (132 atoms): 115 s on one shared H100.", "relaxations with a learned potential, and not DFT (132 atoms): 2 s on one shared H100.", "rev-vdW-DF2 relaxation of a slab in our DFT code, 4 runs (132 atoms): 278 to 805 s each on 16 vCPUs (AMD EPYC).", "rev-vdW-DF2 single point on a slab in our DFT code, with a search for lower electronic states, 3 runs (132 to 163 atoms): 97 to 1,850 s each on 16 vCPUs (AMD EPYC, Intel Xeon).", "a search for a fragment's poses with the learned potential PET-MAD (131 atoms): 1,600 s on 16 vCPUs (AMD EPYC).", "a search for a step's saddles with the learned potential PET-MAD, 2 runs (131 to 163 atoms): 2,739 to 6,451 s each on 16 vCPUs (AMD EPYC, Intel Xeon).", "a search for a fragment's poses among spectators with the learned potential PET-MAD (163 atoms): 739 s on 16 vCPUs (AMD EPYC).", "rev-vdW-DF2 search for a saddle and its ends in our DFT code, with the learned potential PET-MAD choosing the steps (163 atoms): 3,374 s on 16 vCPUs (AMD EPYC).", "r²SCAN+rVV10 single point on a slab in our DFT code, with a search for lower electronic states, 2 runs (132 to 163 atoms): 724 to 1,550 s each on 16 vCPUs (AMD EPYC, Intel Xeon).", "optB88-vdW single point on a slab in our DFT code, with a search for lower electronic states, 2 runs (132 to 163 atoms): 244 to 293 s each on 16 vCPUs (AMD EPYC, Intel Xeon).", "RPBE single point on a slab in our DFT code, with a search for lower electronic states, 2 runs (132 to 163 atoms): 93 to 162 s each on 16 vCPUs (AMD EPYC, Intel Xeon).", "rev-vdW-DF2 force constants of an adsorbate by finite differences in our DFT code, 6 runs (163 atoms): 1,317 to 5,734 s each on 16 vCPUs (AMD EPYC, Intel Xeon)."]}